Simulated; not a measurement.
{"formula": "La4ZrP5", "space_group": "I4", "property": "orbital make-up of the electronic states", "method": {"name": "r²SCAN+rVV10, with Löwdin's projections of the states", "program": "our DFT code", "known_error": "In our tests on 61 crystals, our DFT code and VASP agreed within 0.05 eV on a centre and 1 point on a share nine times in ten, but another choice of orbitals often changes a share by 10 to 60% of itself, and typically moves a centre by 0.1 eV, or by 0.3 for an early metal's d and 0.7 for a metal's p."}, "notes": ["Our DFT code projects the states on free atoms' orbitals, made orthogonal by Löwdin's method, and our own script averages over energy, so counts and shares are approximate.", "A shell's centre is the mean energy of the middle 80% of its filled states, over all its element's atoms, and its marks are the means around their 10% and 90% points. Its count includes its share of the bonds, so a formally empty shell has one too.", "Energies are from the Fermi level, and states are counted down to −12 eV, or −17 for La 5d, Zr 4d and P 3p. A shell may have gaps between its marks, so its centre is a mean and needn't be a level. Weight in a distant band can pull a mark far out, and the centre too.", "Densities of states are of both spins, and are converged to about 5%, except beside narrow peaks and in dips. Those at the Fermi level are averaged over about 0.1 eV, so beside a steep edge they take in its tail.", "The rest of the states lies in shells that aren't named, such as most elements' outer s, or in no orbital, as between the atoms. Most metals' empty p shells aren't projected on, so their neighbours' counts and shares take in part of that weight.", "The d shell of La is wide enough to take in part of the neighbours' states, so its weight in the filled states and at the Fermi level can be too high.", "The f shell of La is empty in the free atom, so its count is mixed in from other states, and its weight in the filled states and at the Fermi level depends much on the projection."], "values": {"filled_shells": {"La 5d": {"electrons_per_atom": 2.0, "centre_eV": null, "lower_mark_eV": null, "upper_mark_eV": -1.2}, "La 4f": {"electrons_per_atom": 0.2, "centre_eV": -1.99, "lower_mark_eV": -5.4, "upper_mark_eV": -0.8}, "Zr 4d": {"electrons_per_atom": 2.7, "centre_eV": null, "lower_mark_eV": null, "upper_mark_eV": -1.5}, "P 3p": {"electrons_per_atom": 3.9, "centre_eV": -2.51, "lower_mark_eV": -3.7, "upper_mark_eV": -1.5}}, "states_at_the_fermi_level_per_eV_per_atom": 0.23, "mean_states_per_eV_per_atom_in_ranges_from_the_fermi_level": {"−1.5 to 0 eV": 0.25, "−0.3 to 0 eV": 0.18, "0 to 0.3 eV": 0.28, "0 to 1.5 eV": 0.56}, "shares_at_the_fermi_level_percent": {"La 5d": 53, "Zr 4d": 18, "P 3p": 17, "La 4f": 8, "the rest": 5}, "states_at_the_fermi_level_per_eV_per_atom_of_its_element": {"La 5d": 0.3, "La 4f": 0.044, "Zr 4d": 0.4, "P 3p": 0.081}}, "structure": {"cell": {"a": 9.275, "c": 5.919}, "sites": [["La", "8c", 0.0966, 0.2996, 0], ["Zr", "2a", 0, 0, 0.4827], ["P", "2a", 0, 0, 0.0172], ["P", "8c", 0.0937, 0.28, 0.4992]], "relaxed_in": "r²SCAN+rVV10", "starting_structure": "a calculated one from the Alexandria database"}, "ground_state": {"method": "r²SCAN+rVV10", "program": "our DFT code", "energy_above_hull_meV_per_atom": 61, "magnetic_order": "none"}, "notes_on_the_results": {"notes": ["Part of La 5d lies far down, among the s bands, which pull its lower mark down to −9.2 eV, and can pull its centre too, which comes out at −3.10 eV, so neither is given as a value.", "Part of Zr 4d lies far down, among the s bands, which pull its lower mark down to −6.8 eV, and can pull its centre too, which comes out at −2.75 eV, so neither is given as a value.", "Within 1.5 eV of the Fermi level the density of states, per eV and atom and averaged over about 0.1 eV, is highest (0.90) at +1.35 eV. Within 1.5 eV of the Fermi level it is lowest (0.031) at −0.80 eV."]}, "run_times": {"this_property": ["Our DFT code, r²SCAN+rVV10 single point with density of states (10 atoms, 7×7×7 k-mesh, 13×13×13 k-mesh for the density of states): 59 s on 16 vCPUs (AMD EPYC)."]}}